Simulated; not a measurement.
{"material": "MnZn on AlAs(001)", "family": "metallic compounds on III–V and II–VI semiconductors", "design": {"semiconductor": "AlAs", "face": "(001)", "contact": "MnZn"}, "method": "Our DFT code. The contact is strained by up to 7% to fit the semiconductor's face, in up to eight orientations. For each, the learned potential PET-MAD searches where the two crystals end and how their outer atoms lie. Cells are ranked by its interface energy plus its energy for straining 1 nm of the contact. The lowest four, of those within 0.4 J/m² of the lowest, are relaxed in r²SCAN with PAW at 480 eV. Each alternates semiconductor and contact, with no vacuum and two interfaces, which are searched separately. Unless the face is polar, its barrier is the mean of the two. The electrostatic potential in the semiconductor's middle places the bulk's HSE06 band edges against r²SCAN's Fermi level, and the result is the mean over the cells. A cell's k-mesh is shifted to leave out the zone's centre and its other high-symmetry points, so that r²SCAN's narrow gap holds the Fermi level back less. VASP supplied the edges' small steps from the k-mesh to the true extrema, and the valence edge's rise by spin–orbit coupling.", "check_against_measurements": {"summary": "This method failed its comparison with measurements on such contacts. Against 47 published barriers of cleanly laid contacts on III–V crystals, nearly all pure metals and two on an antimony-covered face, it was 0.30 eV off (root mean square), and 0.19 eV too low on average. The difference between two contacts on one crystal was 0.22 eV off, which is worse than the 0.17 eV of predicting none, though the difference between two semiconductors under one metal did beat that. These compounds, the ordered alloys and interface energies are unchecked. So these values are this method's, and aren't known to be a real contact's.", "properties": {}}, "no_result": "3 of its 3 cells gave no result, as their electrons didn't reach self-consistency, their distances or energies were impossible, or their runs were lost.", "run_times": ["structure search with the learned potential PET-MAD, 3 runs (153 to 173 atoms): 596 to 820 s each on 16 vCPUs (AMD EPYC, Intel Xeon)."]}